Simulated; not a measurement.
{"formula": "C3H4LiN7O", "space_group": "P-1", "property": "refractive index and optical absorption", "method": {"name": "r²SCAN+rVV10 by independent particles, moved to HSE06's gap, without excitons, local fields, phonons or spin–orbit coupling", "program": "dft", "known_error": "In our tests on 54 crystals with direct gaps over 1.2 eV, it missed the refractive index measured below the gap by 3% on average, while Abbe numbers were about a quarter too high, and absorption near the edge was often only half the measured."}, "notes": ["Local fields would lower the index and the absorption most for light polarised perpendicular to its chains.", "Coordinates of k are in the reciprocal axes of the conventional cell.", "The remaining notes are on the crystal's structure and ground state.", "The gap in r²SCAN+rVV10 is typically 20 to 30% too narrow, by our tests."], "values": {"refractive_index_at_long_wavelengths": 1.72, "electronic_permittivity": 2.95, "refractive_index_at_589_nm": 1.75, "refractive_index_at_589_nm_by_polarisation": {"at 23° from a": 1.48, "at 13° from b": 1.82, "nearly perpendicular to the ab plane": 1.92}, "birefringence_at_long_wavelengths": 0.408, "birefringence_at_589_nm": 0.44, "abbe_number": 35, "onset_of_direct_absorption_at_1_per_μm_eV": 5.75, "onset_above_band_gap_eV": 0.79, "onset_of_direct_absorption_at_10_per_μm_eV": 5.76, "direct_absorption_at_589_nm_per_μm": 0, "efficiency_of_an_ideal_solar_cell_0.5_μm_thick_by_direct_absorption_percent": 0.0}, "structure": {"cell": {"a": 3.385, "b": 9.813, "c": 10.438, "alpha": 115.7, "beta": 89.79, "gamma": 99.26}, "sites": [["Li", "2i", 0.0112, 0.3208, 0.0007], ["C", "2i", 0.0815, 0.7614, 0.3146], ["C", "2i", 0.2056, 0.5496, 0.3126], ["C", "2i", 0.2854, 0.7755, 0.5478], ["O", "2i", 0.4545, 0.2152, 0.0009], ["N", "2i", 0.0266, 0.6554, 0.1828], ["N", "2i", 0.1058, 0.5213, 0.1815], ["N", "2i", 0.1945, 0.6998, 0.4006], ["N", "2i", 0.2611, 0.9222, 0.6256], ["N", "2i", 0.37, 0.9456, 0.7574], ["N", "2i", 0.4025, 0.707, 0.6227], ["N", "2i", 0.4531, 0.8191, 0.7557], ["H", "2i", 0.0414, 0.8796, 0.3529], ["H", "2i", 0.29, 0.4699, 0.3493], ["H", "2i", 0.4156, 0.114, 0.9153], ["H", "2i", 0.4645, 0.1954, 0.0865]], "relaxed_in": "r²SCAN+rVV10", "starting_structure": "a measured one from the Crystallography Open Database"}, "ground_state": {"method": "r²SCAN+rVV10", "program": "dft", "energy_above_hull_meV_per_atom": 234, "magnetic_order": "none"}, "notes_on_the_results": {"notes": ["Every transition is moved up by 0.95 eV, which makes the least direct gap 5.75 eV, as in HSE06. The band gap in HSE06 is 4.96 eV, and without phonons nothing is absorbed between the two.", "The transition across r²SCAN+rVV10's least direct gap, at a point near k = (0.16, −0.3, 0.54), is allowed: its Kane energy 2|p|²/m is 1.58 eV, as a mean over polarisations. That is summed over the 2 transitions within about 0.03 eV of the lowest.", "Some polarisation reaches 1 per μm at 5.75 eV, and at 5.90 eV all of them do, a spread of 0.15 eV. The first polarisation lies at 27° from c and the last at 42° from a, 90° apart.", "Up to 13 eV, the mean ε₂, smoothed, has 5 peaks, of which the lowest in energy and the most prominent are 3.8 at 6.0 eV, 4.0 at 7.5 eV, 2.1 at 9.2 eV and 2.5 at 12.4 eV.", "The onsets share the error of HSE06's gap. In our tests on crystals other than halides to which it gave 4 to 6 eV, HSE06 missed 14 measured band gaps by 0.4 eV on average, nearly always too narrow, and 28 edges of absorption by as much, either way."]}, "run_times": {"this_property": ["HSE06 single point with band energies (32 atoms, 20 k-points, bands at 5 k-points): 31 s on 16 vCPUs (AMD EPYC).", "r²SCAN+rVV10 single point with independent-particle optics, 2 runs (32 atoms, 72 k-points): 20 s (1 k-point for the optics, 52 empty bands) and 3.1 min (76 empty bands) on 16 vCPUs (AMD EPYC).", "Together these used 63 vCPU-minutes."]}}